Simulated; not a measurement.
{"formula": "Ag2ZnZr2F14", "space_group": "C2/m", "property": "electric field gradients and quadrupole couplings", "method": {"name": "r²SCAN", "program": "dft", "known_error": "In our tests on 74 crystals, none a known magnet or with a U, 83 quadrupole couplings lay typically 10% from the measured ones, but small ones can be far off, and in four salts with nearly degenerate d orbitals Fe's Mössbauer splittings were mostly 1.6 to 3 times too large."}, "notes": ["The gradients are for atoms at rest. Vzz is the tensor's principal value of largest size. A coupling is the size of eQVzz/h, for the isotope's tabulated quadrupole moment Q (Stone, IAEA, INDC(NDS)-0833, 2021). A site's number counts its element's sites in the structure's order.", "The gradients are those of the magnetic state, whose order, uneven filling of the orbitals or slight distortion can give a site a gradient or an asymmetry that the structure's symmetry forbids. Where it makes a site's atoms differ, the largest is given. An NQR line leaves out the hyperfine field of that order, which would split it.", "The remaining notes are on the crystal's structure and ground state.", "r²SCAN can choose the wrong magnetic order, or give one to a crystal that really has none."], "caution": "Some of these results are doubtful; see the notes after them.", "values": {"sites": {"Ag": {"Vzz_1e21_V_per_m2": -16.6, "asymmetry": 0.48}, "Zn": {"Vzz_1e21_V_per_m2": -1.58, "asymmetry": 0.77, "Vzz_axis": "at 42° to its shortest bond (to F)", "isotope": "67Zn", "quadrupole_coupling_size_MHz": 4.65, "highest_NQR_line_MHz": 1.28}, "Zr": {"Vzz_1e21_V_per_m2": 2.22, "asymmetry": 0.94, "isotope": "91Zr", "quadrupole_coupling_size_MHz": 9.44, "highest_NQR_line_MHz": 2.52}, "F1": {"Vzz_1e21_V_per_m2": 9.72, "asymmetry": 0.64}, "F2": {"Vzz_1e21_V_per_m2": 26.1, "asymmetry": 0.04}, "F3": {"Vzz_1e21_V_per_m2": 7.34, "asymmetry": 0.1}, "F4": {"Vzz_1e21_V_per_m2": 10.1, "asymmetry": 0.01}, "F5": {"Vzz_1e21_V_per_m2": 8.31, "asymmetry": 0.1}, "F6": {"Vzz_1e21_V_per_m2": 9.1, "asymmetry": 0.29}}}, "structure": {"cell": {"a": 9.021, "b": 6.643, "c": 9.157, "beta": 91}, "sites": [["Ag", "4i", 0.1915, 0, 0.3881], ["Zn", "2a", 0, 0, 0], ["Zr", "4i", 0.392, 0, 0.7946], ["F", "2b", 0, 0.5, 0], ["F", "2c", 0, 0, 0.5], ["F", "4i", 0.1926, 0, 0.8866], ["F", "4i", 0.4011, 0, 0.2871], ["F", "8j", 0.0847, 0.202, 0.1428], ["F", "8j", 0.1835, 0.32, 0.3796]], "relaxed_in": "r²SCAN", "starting_structure": "a calculated one from the Materials Project"}, "ground_state": {"method": "r²SCAN", "program": "dft", "energy_above_hull_meV_per_atom": 7, "magnetic_order": "antiferromagnetic"}, "notes_on_the_results": {"notes": ["Where the asymmetry is near 1, Vzz's sign and axis say little.", "The remaining notes are on the crystal's structure and ground state.", "Without a U, the gap in r²SCAN of a compound with moments on an open d shell can be several times too narrow."]}, "run_times": {"this_property": ["r²SCAN single point with electric field gradients (38 atoms, 64 k-points, spin-polarised): 10 min on 4 vCPUs (Intel Xeon)."]}}